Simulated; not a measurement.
{"formula": "MgZnSe2", "space_group": "Cm", "property": "point defect", "of": {"defect": "V on Mg's site", "site": ["Mg", "2a", 0.2461, 0, 0.7402]}, "method": {"name": "r²SCAN+rVV10 supercell at one k-point, searched from several starting structures in PBEsol, corrected for its size, and set against HSE06's band edges", "program": "VASP 6.6.1, with our DFT code for the band edges and the permittivity, and pydefect 0.10.1 for the correction", "known_error": "Twenty-nine levels of Ti to Cu, nearly all in tetrahedral semiconductors, were 0.2 eV from measured ones on average, but both in gaps of over 3.5 eV were 0.8 too high; formation energies were 0.5 eV off for Schottky and Frenkel pairs, nearly all in halides, and a like calculation of neutral oxygen vacancies was 0.8 eV off."}, "notes": ["Charges from +3 to −3 were calculated, in a supercell of 48 atoms whose images lie 10.8 Å apart. There, at one mean-value k-point, away from Γ, VASP relaxed 37 defect structures with PBEsol, and then, with r²SCAN+rVV10, the best at each charge that the defect held. A relaxation stops, often at its first step in the second functional, once it is predicted to gain under 4 meV more in the first or 8 meV in the second, and that gain is counted. One that runs out of steps may have up to 50 meV left. The size correction (after Kumagai and Oba) uses a static permittivity of 7.8 to 8.1 by axis. Of two sites it is on the one that is lowest at a charge of +3, by 0.05 eV in PBEsol. Its other charges were started only there, and on another site its levels may differ.", "Where V has a partly filled d or f shell, its levels are less sure, since r²SCAN misplaces such a shell.", "The remaining notes are on the crystal's structure and ground state.", "The gap in r²SCAN+rVV10 is typically 20 to 30% too narrow, by our tests."], "caution": "Some of these results are doubtful; see the notes after them.", "values": {"host_band_gap_eV": 3.0, "stable_charges": [1, 0], "transition_levels": [{"charges": "+1/0", "above_valence_band_eV": 1.73, "below_conduction_band_eV": 1.26}], "formation_energy_with_fermi_level_at_valence_band_top_eV": {"+3": -0.03, "+2": -0.46, "+1": -0.48, "0": 1.25, "-1": 4.61}, "formation_energy_with_fermi_level_in_mid_gap_eV": 1.02, "growth_for_these_energies": {"favours_the_defect": "most", "chemical_potentials_from_elements_at_0_K_eV": {"V": -0.47, "Mg": -1.29}, "in_equilibrium_with": ["the phases into which the crystal would decompose, in its place", "solid ZnSe from the Materials Project", "solid VSe from the Materials Project"]}, "unpaired_electrons": {"+1": 2, "0": 3}, "capture_of_a_carrier": {"charge_before": 0, "captures": "hole", "zero_phonon_line_eV": 1.73, "relaxation_energy_eV": 0.46, "mean_phonon_energy_meV": 24, "huang_rhys_factor": 19.2, "classical_barrier_to_nonradiative_capture_eV": 0.87, "emission_peak_if_radiative_eV": 1.27, "emission_width_at_300_K_eV": 0.38}}, "structure": {"cell": {"a": 13.558, "b": 4.078, "c": 7.106, "beta": 99.82}, "sites": [["Mg", "2a", 0, 0, 0], ["Mg", "2a", 0.2461, 0, 0.7402], ["Zn", "2a", 0.4944, 0, 0.492], ["Zn", "2a", 0.7483, 0, 0.2495], ["Se", "2a", 0.1913, 0, 0.0683], ["Se", "2a", 0.4371, 0, 0.8005], ["Se", "2a", 0.6781, 0, 0.5452], ["Se", "2a", 0.932, 0, 0.3161]], "relaxed_in": "r²SCAN+rVV10", "starting_structure": "a calculated one from the Alexandria database"}, "ground_state": {"method": "r²SCAN+rVV10", "program": "our DFT code", "energy_above_hull_meV_per_atom": 26, "magnetic_order": "none"}, "notes_on_the_results": {"notes": ["Aligned by the mean electrostatic potential, HSE06's valence-band top lies 0.34 eV below r²SCAN+rVV10's, and its conduction-band bottom 0.16 eV above r²SCAN+rVV10's, whose gap is 2.49 eV with the supercell's settings. Unless it is said below, a deep level stays put while those edges move, so its depth changes by that edge's shift.", "No negative state was found to be stable in the gap (though the crossing (0/−1) lies only 0.36 eV inside the conduction band).", "At a charge of +1, with two unpaired electrons and 92% of the atoms' spin on one V, it has 4 Se at 2.47 Å, where Mg had 4 Se at 2.55 Å. At a charge of 0, with three unpaired electrons and 96% of the atoms' spin on one V, it has 4 Se at 2.56 Å, where Mg had 4 Se at 2.55 Å.", "These energies put the crystal 26 meV per atom above its competing phases of other formulas, which is within the functional's error, so it is taken as level with them, which narrows the chemical potentials' range or fixes them.", "At a charge of 0 the defect can capture a hole from the valence-band top, which frees 1.73 eV. The atoms then move, by 2.9 amu^½ Å in mass-weighted distance, and give 0.46 eV to phonons, so the emission peaks at 1.27 eV. Of that relaxation, 0.13 eV is the correction for the cell's size, mostly for the ions' polarisation beyond it. The motion and its forces are only those within the cell. By the forces that set off that motion, the phonons' mean energy is 24 meV, and so the Huang–Rhys factor is 19. That makes the band 0.25 eV wide at half its height in the cold, and 0.38 eV at 300 K. The two states' parabolas cross 0.87 eV up, which is the classical barrier to capture without light. Any error in HSE06's gap passes into these energies. Stiff modes rule the phonons' mean energy, so the Huang–Rhys factor is a lower bound. This isn't the light of a transition within V's own d or f shells, which wasn't calculated. In our tests in GaN, this method's emission peaks were 0.15 to 0.9 eV too low.", "With the Fermi level at the valence-band top, the formation energy is 8.82 eV at a charge of −2 and 15.10 eV at −3. By these runs those charges are never stable, and in a larger cell the defect may not keep them.", "With the Fermi level less than 0.48 eV above the valence-band top its energy is below zero, so it would form until it had pushed the Fermi level back.", "The size correction reaches 1.9 eV, so the energy at a charge of +3 is less sure. Only the nearest neighbours are listed, so longer bonds may be left out. HSE06 often makes so wide a gap too narrow, by a few tenths of an eV or, in the widest, by over 2 eV, so levels may lie further from one edge or both than is given, and one just inside the true gap may be missed. The edges' error also passes into the formation energies of charged states, and of those with a shallow or localised carrier.", "Another form of this crystal is 2 meV per atom lower, so this one may be unstable to a distortion that this supercell can't hold."]}, "run_times": {"this_property": ["Our DFT code, r²SCAN single point, 2 runs (8 atoms): 10 s (60 k-points) and 20 s (225 k-points) on 4 vCPUs (AMD EPYC).", "Our DFT code, r²SCAN single point with band energies, 3 runs (8 atoms): from 9 s (60 k-points, bands at 5 k-points) to 26 s (96 k-points, bands at 4 k-points) on 4 vCPUs, summing to 60 s.", "Our DFT code, HSE06 single point (8 atoms, 64 k-points): 33 s on 16 vCPUs (AMD EPYC).", "Our DFT code, r²SCAN DFPT Γ-point phonons, permittivity and Born charges with their ground state (8 atoms, 80 k-points, further k-points of its own for the field's response): 43 s on 16 vCPUs (AMD EPYC).", "pydefect, finite-size charge corrections, 41 runs: 2 to 3 s each on 4 vCPUs, summing to 93 s.", "Its runs, timed or not, include those on the perfect crystal, and any on an element, but not those behind its hull of competing phases."]}}